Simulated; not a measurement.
{"formula": "Cs2NaSbCl6", "space_group": "Fm-3m", "property": "relaxed structure and formation energy", "method": {"name": "r²SCAN+rVV10", "program": "dft"}, "notes": ["A learned potential took the relaxation's first steps, and DFT finished it. No distortion of lower symmetry was looked for, except any that an order of spins or orbitals brings, so the crystal may be unstable against one.", "The values with spin–orbit coupling rest on a further run, with no atom moved. All the others leave it out.", "The hull is built from a list of measured and predicted phases of these elements, in the same method. Most of those were relaxed by a learned potential and then loosely by DFT, which in a few left the potential's cell as it was.", "The formation energy is relative to bcc Cs, bcc Na, rhombohedral Sb and Cl₂ molecules.", "Our list of phases has no other structure of this formula, so none was compared.", "The relaxed crystal is itself among the listed phases, one from the Materials Project.", "The gap of a halide in r²SCAN+rVV10 is typically 25 to 35% too narrow, by our tests."], "structure": {"cell": {"a": 10.676}, "sites": [["Cs", "8c", 0.25, 0.25, 0.25], ["Na", "4a", 0, 0, 0], ["Sb", "4b", 0.5, 0.5, 0.5], ["Cl", "24e", 0.2529, 0, 0]], "relaxed_in": "r²SCAN+rVV10", "before_relaxation": {"source": "a calculated one from the Materials Project", "space_group": "Fm-3m", "cell": {"a": 10.96}, "sites": [["Cs", "8c", 0.25, 0.25, 0.25], ["Na", "4a", 0, 0, 0], ["Sb", "4b", 0.5, 0.5, 0.5], ["Cl", "24e", 0.2565, 0, 0]]}}, "values": {"formation_energy_eV_per_atom": -1.868, "energy_above_hull_meV_per_atom": 0, "cohesive_energy_eV_per_atom": 3.2, "band_gap_eV": 3.36, "gap_is_direct": false, "least_direct_gap_eV": 3.54, "density_g_per_cm3": 3.4, "volume_Å3_per_atom": 30.42, "magnetic_order": "none", "formation_energy_with_spin_orbit_eV_per_atom": -1.864, "band_gap_with_spin_orbit_eV": 3.26, "least_direct_gap_with_spin_orbit_eV": 3.45, "dimensions_of_bonding": 3, "is_polar": false, "nearest_neighbours_Å": {"Sb–Cl": 2.64, "Na–Cl": 2.7, "Cs–Cl": 3.77}, "neighbours": {"Cs": "12 Cl at 3.77 Å [CsCl₁₂ cuboctahedron]", "Na": "6 Cl at 2.70 Å [NaCl₆ octahedron]", "Sb": "6 Cl at 2.64 Å [SbCl₆ octahedron]", "Cl": "1 Sb at 2.64 Å, 1 Na at 2.70 Å and 4 Cs at 3.77 Å"}, "lowest_mixture_of_other_formulas": [{"formula": "Cs3Sb2Cl9", "space_group": "P-3m1", "share_of_atoms": 0.7, "formation_energy_eV_per_atom": -1.716, "structure_is_from": "the Materials Project"}, {"formula": "NaCl", "space_group": "Fm-3m", "share_of_atoms": 0.2, "formation_energy_eV_per_atom": -2.147, "structure_is_from": "the Materials Project"}, {"formula": "CsCl", "space_group": "Pm-3m", "share_of_atoms": 0.1, "formation_energy_eV_per_atom": -2.341, "structure_is_from": "the Materials Project"}], "energy_above_that_mixture_meV_per_atom": -4}, "notes_on_the_results": {"notes": ["Through its 6 Cl, Na shares corners with 6 Sb. Through its 6 Cl, Sb shares corners with 6 Na. That count leaves out Cs.", "No moments survive from a start with parallel spins.", "The band gap is indirect, from W to L. The least direct gap lies at L."], "on_the_method": {"known_error": "On compounds with a large volume per atom in our tests, it missed measured formation enthalpies by 0.06 eV per atom and volumes by 1.7% on average. Its competing phases and elements may have used any of our builds. Put on one zero, their energies agreed within 0.13 meV per atom in nine of ten, but about one magnetic run in fifty ended in another state."}}, "run_times": {"relaxation_and_ground_state": ["The learned potential PET-MAD, first guess at the structure, which DFT may not use (10 atoms): 10 s on 4 vCPUs (Intel Xeon).", "r²SCAN+rVV10 single point, 3 runs (10 atoms): from 7 s (3×3×3 k-mesh, spin-polarised) to 14 s (5×5×5 k-mesh) on 4 vCPUs (Intel Xeon), summing to 30 s.", "r²SCAN+rVV10 relaxation (10 atoms, 3×3×3 k-mesh, 4 steps): 7 s on 4 vCPUs (Intel Xeon).", "r²SCAN+rVV10 single point with band energies, 2 runs (10 atoms, 3×3×3 k-mesh): 8 s (bands at 13 k-points) and 20 s (bands at 22 k-points) on 4 vCPUs (Intel Xeon).", "r²SCAN+rVV10+SOC single point with band energies (10 atoms, 3×3×3 k-mesh, bands at 10 k-points): 10 s on 16 vCPUs (Intel Xeon).", "Together these used 7.7 vCPU-minutes."]}}